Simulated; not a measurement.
{"formula": "BiSe2", "space_group": "C2/m", "property": "point defect", "of": {"defect": "Sb on Se's site", "site": ["Se", "4i", 0.3903, 0, 0.9299]}, "method": {"name": "DD-RSH-CAM supercell at one k-point, with the atoms held where r²SCAN+rVV10 left them after a search in PBEsol, and corrected for its size", "program": "VASP 6.6.1, with our DFT code for the band gap and the permittivities, and pydefect 0.10.1 for the correction", "known_error": "Four deep acceptors' levels were 0.4 to 1.2 eV deeper than measured."}, "notes": ["Charges from +3 to −1 were calculated, in a supercell of 48 atoms whose images lie 11.5 Å apart. There, at one mean-value k-point, away from Γ, VASP relaxed 19 defect structures with PBEsol, and then, with r²SCAN+rVV10, the best at each charge that the defect held. A relaxation stops, often at its first step in the second functional, once it is predicted to gain under 4 meV more in the first or 8 meV in the second, and that gain is counted. One that runs out of steps may have up to 50 meV left. The size correction (after Kumagai and Oba) uses a static permittivity of 13 to 93 by axis. Of two sites it is on the one that is lowest at a charge of −1, by 0.58 eV in PBEsol. Its other charges were started only there, and on another site its levels may differ.", "VASP then ran DD-RSH-CAM on four of the defect's structures and on the perfect cell, with the atoms held. Those are the states that were stable in r²SCAN or might become so, and the hybrid hasn't tested any other charge. The valence-band top is the perfect cell's highest level, moved by r²SCAN's step from its k-point to the true top, and the gap of 1.1 eV is DD-RSH-CAM's by our DFT code. These values leave out spin–orbit coupling, which narrows the ground state's gap by 0.50 eV. DD-RSH-CAM's share of exact exchange falls from 100% at short range to 8% at long range, which is the inverse of the crystal's electronic permittivity, and is half way between at 0.4 Å.", "Only the nearest neighbours are listed, so longer bonds may be left out.", "The remaining notes are on the crystal's structure and ground state.", "The ground state's two gaps alone don't show whether spin–orbit coupling has inverted the bands.", "Without spin–orbit coupling, the gap in r²SCAN+rVV10 of a compound of Pb, Bi or Po can be far wider than the real one, as it is in PbTe and Bi₂Te₃.", "With spin–orbit coupling a gap in r²SCAN+rVV10 is usually too narrow, unless the bands are inverted, so it needn't be nearer the real one than the gap without."], "caution": "Some of these results are doubtful; see the notes after them.", "structure": {"cell": {"a": 11.213, "b": 4.103, "c": 8.035, "beta": 107.4}, "sites": [["Bi", "4i", 0.1013, 0, 0.3275], ["Se", "4i", 0.351, 0, 0.3911], ["Se", "4i", 0.3903, 0, 0.9299]], "relaxed_in": "r²SCAN+rVV10", "starting_structure": "a calculated one from the Alexandria database"}, "values": {"host_band_gap_eV": 1.06, "stable_charges": null, "transition_levels": [{"charges": "+3/-1", "above_valence_band_eV": null, "below_conduction_band_eV": null}]}, "ground_state": {"method": "r²SCAN+rVV10", "program": "our DFT code", "energy_above_hull_meV_per_atom": 37, "magnetic_order": "none"}, "notes_on_the_results": {"notes": ["As the Fermi level rises through the gap, the defect's charge seems to go from +3 to −1. (+3/−1) isn't settled: at a charge of 0, the search for a trapped hole found only one that has at most a quarter of its orbital on any one atom, and whose depth this method can't give. Such a carrier can still be a small polaron that one atom shares with its neighbours. By r²SCAN or r²SCAN+rVV10, with the self-interaction taken out, most that we examined had over two thirds of their orbital on seven atoms. Whatever that state's energy, the charges +1 and −1 cross 0.46 eV above the valence-band top and 0.60 eV below the conduction-band bottom, so the acceptor level is at least that deep. The charge of +3 may not be stable at all, since the state at a charge of 0 may lie lower.", "Counting from the valence-band top, the study from r²SCAN+rVV10's energies, in HSE06's gap of 1.0 eV, has (+3/−1) unsettled at 0.50 eV.", "At a charge of −1, it has 1 Se at 2.62 Å and 2 Bi at 2.97 Å, where Se had 1 Se at 2.38 Å and 2 Bi at 2.93 Å, and lies 0.3 Å off the site. At a charge of +3, it has 3 Se at 2.57 to 2.78 Å, where Se had 1 Se at 2.38 Å, and lies 1.7 Å off the site, and one Se atom has moved 1.5 Å towards the defect's site.", "These further numbers aren't settled. By DD-RSH-CAM's own states, at +3, +2, +1 and −1, (+3/−1) lies 0.45 eV below the conduction-band bottom.", "The remaining notes are on the crystal's structure and ground state.", "The crystal's relaxation moved far from the starting structure.", "The crystal's relaxation began in space group P-1 with 6 atoms in the primitive cell, and ended within 0.03 Å of the higher symmetry of space group C2/m.", "Another structure of this formula, one from the Materials Project in space group C2/m too but with its atoms arranged differently, lies 22 meV per atom below the crystal."]}, "run_times": {"this_property": ["Our DFT code, r²SCAN DFPT permittivity and Born charges with their ground state (6 atoms, 160 k-points, 972-point k-mesh for the density and further k-points of its own for the field's response): 92 s on 16 vCPUs (AMD EPYC).", "Our DFT code, RPA@r²SCAN dielectric matrix at one q-point with its ground state (6 atoms, 4 k-points, 736 empty bands, 150 eV screening cutoff): 13 s on 16 vCPUs (AMD EPYC).", "Our DFT code, DD-RSH-CAM single point (6 atoms, 105 k-points): 1.9 min on 16 vCPUs (AMD EPYC).", "Our DFT code, DD-RSH-CAM's screened stand-in single point with band energies (6 atoms, 105 k-points, bands at 8 k-points): 3.0 min on 16 vCPUs (AMD EPYC).", "Our DFT code, r²SCAN single point, 2 runs (6 atoms): 9 s (64 k-points) and 16 s (216 k-points) on 4 vCPUs (AMD EPYC).", "Our DFT code, r²SCAN single point with band energies (6 atoms, 160 k-points, bands at 371 k-points): 13 s on 16 vCPUs (AMD EPYC).", "Our DFT code, r²SCAN single point with band energies, 4 runs (6 atoms, 160 k-points): from 15 s (bands at 45 k-points) to 19 s (bands at 15 k-points) on 4 vCPUs (AMD EPYC), summing to 71 s.", "Our DFT code, HSE06 single point with band energies (6 atoms, 105 k-points, bands at 8 k-points): 3.0 min on 16 vCPUs (AMD EPYC).", "Our DFT code, r²SCAN single point with band energies (6 atoms, 120 k-points, bands at 4 k-points): 11 s on 4 vCPUs (AMD EPYC).", "Our DFT code, r²SCAN DFPT Γ-point phonons, permittivity and Born charges with their ground state (6 atoms, 160 k-points, 972-point k-mesh for the density and further k-points of its own for the field's response): 88 s on 16 vCPUs (AMD EPYC).", "pydefect, finite-size charge corrections, 36 runs: 2 to 5 s each on 4 vCPUs, summing to 91 s.", "Its runs, timed or not, include those on the perfect crystal, and the semilocal search for the defect's structures."]}}